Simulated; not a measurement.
{"formula": "SnVO4", "space_group": "Cmmm", "property": "Mössbauer parameters", "of": {"nucleus": "119Sn"}, "method": {"name": "r²SCAN", "program": "dft", "known_error": "In our tests its isomer shifts missed 27 measured ones by 0.12 mm/s on average, and its splittings were typically a quarter off, and too large for tin(II)."}, "notes": ["The parameters are for atoms at rest. Velocities are for the γ ray of 23.87 keV. They are calculated without the U, on the structure and in the magnetic order that r²SCAN+U gave. The splitting has the sign of eQVzz, for the excited level's tabulated quadrupole moment Q of −132 mb (Stone, IAEA, INDC(NDS)-0833, 2021).", "The hyperfine field rests on the calculated magnetic order, leaves out its orbital and dipolar parts, and isn't given as a value. At Sb in Pd₂MnSb it was 15% too large (Phys. Rev. C 13, OSTI 7362589).", "The isomer shift is against CaSnO₃ or SnO₂, from the density at the nucleus by a straight line that is fitted to the measured shifts of 27 sites. How well it ranks similar crystals hasn't been tested.", "Spin–orbit coupling is left out, which can move the gradients at and beside Sn. In our tests it moved some heavy elements' by next to nothing, and Bi's in Bi₂Se₃ by over half.", "The gradients are those of the magnetic state, whose order, uneven filling of the orbitals or slight distortion can give a site a gradient or an asymmetry that the structure's symmetry forbids.", "The remaining notes are on the crystal's structure and ground state.", "r²SCAN+U can choose the wrong magnetic order, or give one to a crystal that really has none.", "A U can give moments to a compound with one d electron that really has none, as it does the metal SrVO₃, and VO₂, whose ions really pair."], "caution": "The crystal's structure or ground state is in some doubt; see the notes after the results.", "structure": {"cell": {"a": 6.476, "b": 6.521, "c": 3.107}, "sites": [["Sn", "2a", 0, 0, 0], ["V", "2c", 0.5, 0, 0.5], ["O", "4h", 0.208, 0, 0.5], ["O", "4i", 0, 0.3138, 0]], "relaxed_in": "r²SCAN+U (U = 1 eV on V)", "starting_structure": "a calculated one from the Materials Project"}, "values": {"sites": {"Sn": {"isomer_shift_mm_per_s": 0.13, "quadrupole_splitting_mm_per_s": -0.5, "Vzz_1e21_V_per_m2": 5.61, "asymmetry": 0.65, "Vzz_axis": "along a", "contact_hyperfine_field_T": null}}}, "ground_state": {"method": "r²SCAN+U", "program": "dft", "energy_above_hull_meV_per_atom": 24, "magnetic_order": "ferromagnetic"}, "notes_on_the_results": {"notes": ["At Sn the calculation gives a contact hyperfine field of +25.7 T, counted as positive along the crystal's net spin moment.", "By Löwdin's projections, Sn's valence shell holds 0.81 s and 1.44 p electrons, of which the p orbital along the axis of Vzz holds 0.46 electrons, and the two across it 0.49 each on average. These counts move charge from anions to cations, so they compare only between sites with like neighbours, and to about 0.03 electron. In our tests an imbalance of under 0.2 electron followed the gradient poorly. In a few test crystals an s electron was worth about +3.6 mm/s of shift, and a p electron −0.4.", "The remaining notes are on the crystal's structure and ground state.", "The electrons with a U may settle in several states, and this is the lowest that a search found in this cell."]}, "run_times": {"this_property": ["r²SCAN single point, 3 runs (6 atoms, spin-polarised): from 8 s (128 k-points) to 17 s (576 k-points) on 4 vCPUs (AMD EPYC), summing to 40 s.", "r²SCAN single point with electric field gradients (6 atoms, 576 k-points, spin-polarised): 18 s on 4 vCPUs (AMD EPYC).", "Together these used 3.9 vCPU-minutes."]}}